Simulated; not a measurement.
{"formula": "Pd2AuF8", "space_group": "C2/m", "property": "effective masses", "method": {"name": "r²SCAN without spin–orbit coupling or phonons, as the bare bands' conductivity masses, averaged over each edge's carriers at 300 K", "program": "The DFT code and BoltzTraP2 26.3.1", "known_error": "We have no test on magnets, whose masses depend strongly on the functional."}, "notes": ["A carrier's mass is the harmonic mean over directions.", "The distance to the next band is the least at one k-point, among the states within 0.1 eV of the edge.", "The masses are averaged over magnetic domains.", "Spin–orbit coupling on its heavy atoms can change the masses markedly.", "The moments are held in their order, which a real crystal may have lost at 300 K. Another order, even of nearly the same energy, can halve or double a heavy mass.", "The remaining notes are on the crystal's structure and ground state.", "r²SCAN can choose the wrong magnetic order, or give one to a crystal that really has none."], "caution": "Some of these results are doubtful; see the notes after them.", "structure": {"cell": {"a": 10.446, "b": 6.773, "c": 4.449, "beta": 91.24}, "sites": [["Pd", "4i", 0.3914, 0, 0.7518], ["Au", "2a", 0, 0, 0], ["F", "4i", 0.2101, 0, 0.7598], ["F", "4i", 0.4136, 0, 0.2528], ["F", "8j", 0.1055, 0.2085, 0.252]], "relaxed_in": "r²SCAN", "starting_structure": "a calculated one from the Alexandria database"}, "values": {"electron_mass_mₑ": 1.4, "electron_masses_by_direction_mₑ": {"along b": 0.54, "at 6° from a": 6.4, "at 6° from the normal to the ab plane": 16}, "electron_density_of_states_mass_mₑ": 6.0, "effective_density_of_conduction_states_at_300_K_per_cm3": 3.7e+20, "distance_to_the_next_conduction_band_of_its_spin_eV": 0.02, "hole_mass_mₑ": 2.4, "hole_masses_by_direction_mₑ": {"at 15° from a": 1.9, "along b": 2.5, "at 15° from the normal to the ab plane": 3.0}, "hole_density_of_states_mass_mₑ": 5.3, "effective_density_of_valence_states_at_300_K_per_cm3": 3e+20, "distance_to_the_next_valence_band_of_its_spin_eV": 0.19}, "ground_state": {"method": "r²SCAN", "program": "dft", "energy_above_hull_meV_per_atom": 98, "magnetic_order": "antiferromagnetic"}, "notes_on_the_results": {"notes": ["The gap of these bands, 0.70 eV, is well under HSE06's, 2.07, so their edges may be other states than the real ones, or have other shapes.", "The magnetic cell is twice as large as the crystal's primitive cell. That folds the bands, so the next band can be the same one, brought from another wavevector.", "A check of the slopes at some points suggests that the interpolation makes the electrons about 9% too heavy.", "The remaining notes are on the crystal's structure and ground state.", "In its magnetic order, a distortion strains the crystal by up to 0.4% and shifts atoms by up to 0.02 Å, which is averaged out in the structure that is given.", "Without a U, the gap in r²SCAN of a compound with moments on an open d shell can be several times too narrow."]}, "run_times": {"this_property": ["r²SCAN single point with band energies, 6 runs (22 atoms, 120 k-points, spin-polarised): from 19 s (bands at 2 k-points) to 86 s (bands at 320 k-points) on 16 vCPUs (AMD EPYC), summing to 4.8 min.", "BoltzTraP2, band interpolation and Boltzmann transport (22 atoms, 12 bands, 621 irreducible k-points): 14 s on 4 vCPUs (AMD EPYC).", "Together these used 77 vCPU-minutes."]}}